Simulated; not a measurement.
{"formula": "InGeWO6", "space_group": "P4_2nm", "property": "refractive index and optical absorption", "method": {"name": "r²SCAN+U by independent particles, moved to HSE06's gap, without excitons, local fields, phonons or spin–orbit coupling", "program": "dft", "known_error": "We have no test on magnets, and in our tests on 54 other crystals with direct gaps over 1.2 eV, it missed the refractive index measured below the gap by 3% on average."}, "notes": ["In a magnet one shift for all transitions is crude, and those within an ion's own shell, which colour many such crystals, are missing. If p, d or f levels of W form a band edge, spin–orbit coupling mixes them, which can brighten a weak or forbidden transition, though not one that parity forbids, and can shrink the spread between polarisations.", "Spin–orbit coupling, which is left out, may change the gap and this spectrum.", "The onsets share the error of HSE06's gap. In our one test on a magnet of a 4d or 5d metal HSE06's gap was about 2 eV wider than the measured one, and in 44 magnetic insulators of 3d metals it missed by 0.7 eV on average.", "Coordinates of k are in the reciprocal axes of the conventional cell.", "The remaining notes are on the crystal's structure and ground state.", "The gap in r²SCAN+U may be too narrow, but a U on Mo or W can also open a gap in a crystal that is really a metal.", "The magnetic orders were compared without spin–orbit coupling, which is strong on W, and can change which is lowest.", "r²SCAN+U can choose the wrong magnetic order, or give one to a crystal that really has none.", "A U can give moments to a compound with one d electron that really has none, as it does the metal SrVO₃, and VO₂, whose ions really pair."], "caution": "Some of these results are doubtful; see the notes after them.", "values": {"refractive_index_at_long_wavelengths": 2.24, "electronic_permittivity": 5.04, "refractive_index_at_589_nm": 2.36, "refractive_index_at_589_nm_by_polarisation": {"across c": 2.32, "along c": 2.44}, "birefringence_at_long_wavelengths": 0.103, "birefringence_at_589_nm": 0.119, "abbe_number": null, "onset_of_direct_absorption_at_1_per_μm_eV": 2.88, "onset_above_band_gap_eV": 0.65, "onset_of_direct_absorption_at_10_per_μm_eV": 3.38, "direct_absorption_at_589_nm_per_μm": 0, "efficiency_of_an_ideal_solar_cell_0.5_μm_thick_by_direct_absorption_percent": 7.6}, "structure": {"cell": {"a": 4.609, "c": 9.372}, "sites": [["In", "2a", 0, 0, 0], ["Ge", "2a", 0, 0, 0.3343], ["W", "2a", 0, 0, 0.6657], ["O", "4c", 0.1799, 0.1799, 0.4962], ["O", "4c", 0.2047, 0.2047, 0.1841], ["O", "4c", 0.2117, 0.2117, 0.825]], "relaxed_in": "r²SCAN+U (U = 3 eV on W)", "starting_structure": "a calculated one from the Alexandria database"}, "ground_state": {"method": "r²SCAN+U", "program": "dft", "energy_above_hull_meV_per_atom": 35, "magnetic_order": "antiferromagnetic"}, "notes_on_the_results": {"notes": ["Every transition is moved down by 0.14 eV, which makes the least direct gap 2.29 eV, as in HSE06. The band gap in HSE06 is 2.23 eV, and without phonons nothing is absorbed between the two.", "The transition across r²SCAN+U's least direct gap, at a point near k = (0.29, 0.29, 0), is weak: its Kane energy 2|p|²/m is 0.02 eV, as a mean over polarisations (0.01 across c and 0.03 along c). The first transition at that point whose mean Kane energy is 1 eV or more lies 2.21 eV higher.", "Direct absorption that is under 1 per μm, but can still matter in a thick piece, begins at the least direct gap of 2.29 eV.", "Some polarisation reaches 1 per μm at 2.86 eV, and at 3.14 eV all of them do, a spread of 0.28 eV. By axis, it is first reached at 3.14 eV across c and 2.86 eV along c. In between, the strongest absorption falls back to 1.4 per μm, at 3.12 eV.", "Up to 9 eV, the mean ε₂, smoothed by 0.1 eV, has peaks of 0.99 at 3.4 eV and 6.3 at 4.6 eV.", "The mean index rises by 0.0946 from 656 to 486 nm, for an Abbe number of 14.4, which doesn't count, since the crystal absorbs at or near those wavelengths.", "Sunlight (AM1.5G) offers 10.0 mA/cm² above the band gap of 2.23 eV, of which a film 500 nm thick on a mirror, with no reflection at its front, absorbs 4.3 by direct transitions. With only the radiative loss of a perfect absorber with that gap, a film's efficiency would be 7.6%.", "HSE06 can hold up moments and open a false gap in a compound of a 4d or 5d metal that is really a metal, as many ruthenates and molybdates are."]}, "run_times": {"this_property": ["HSE06 single point with band energies, 2 runs (18 atoms, 75 k-points, spin-polarised): 76 s (bands at 9 k-points) and 96 s (bands at 12 k-points) on 16 vCPUs (AMD EPYC).", "PBEsol+U single point, 2 runs (18 atoms, 16 k-points, spin-polarised): 9 to 10 s each on 4 vCPUs (AMD EPYC).", "PBEsol+U search for the lowest filling of the orbitals (18 atoms, 16 k-points, spin-polarised, light settings): 47 s on 4 vCPUs (AMD EPYC).", "r²SCAN+U single point with independent-particle optics (18 atoms, 192 k-points, 48-point k-mesh for the optics, 134 bands, k·p interpolation between the k-points, spin-polarised): 40 s on 16 vCPUs (AMD EPYC).", "r²SCAN+U single point with independent-particle optics (18 atoms, 192 k-points, 1 k-point for the optics, 35 empty bands, spin-polarised): 42 s on 16 vCPUs (AMD EPYC).", "Together these used 72 vCPU-minutes."]}}